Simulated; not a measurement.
{"formula": "Mo3Sb7", "space_group": "Im-3m", "property": "relaxed structure and ground state", "method": {"name": "RPBE", "program": "dft", "in_general": "The crystal is relaxed with density functional theory in a plane-wave PAW code, using RPBE, a GGA functional, with spin. DFT starts from a learned potential's guess (PET-MAD or PET-OMat) where that lies near the starting structure, and from the starting structure too where the guess goes far. A few collinear magnetic orders are tried wherever a moment survives, and the relaxation keeps the starting symmetry unless such an order lowers it. All this is at 0 K, for perfectly ordered crystals, without zero-point energy, spin–orbit coupling, a Hubbard U or long-range dispersion forces."}, "structure": {"cell": {"a": 9.721}, "sites": [["Mo", "12e", 0.3423, 0, 0], ["Sb", "12d", 0.25, 0, 0.5], ["Sb", "16f", 0.1608, 0.1608, 0.1608]], "relaxed_in": "RPBE", "starting_structure": "a calculated one from the Alexandria database", "before_relaxation": {"space_group": "Im-3m", "cell": {"a": 9.648}, "sites": [["Mo", "12e", 0.3409, 0, 0], ["Sb", "12d", 0.25, 0, 0.5], ["Sb", "16f", 0.1603, 0.1603, 0.1603]]}}, "values": {"volume_Å3_per_atom": 22.97, "density_g_per_cm3": 8.24, "formation_energy_eV_per_atom": 0.026, "band_gap_eV": 0.0, "magnetic_order": "none"}, "notes_on_the_results": {"notes": ["Relaxed Mo₃Sb₇: space group Im-3m, 20 atoms in the primitive cell, 22.97 Å³ per atom, 8.24 g/cm³", "Neighbours: Mo has 8 Sb (4 at 2.83 and 4 at 2.87 Å) and 1 Mo at 3.07 Å. Sb1 has 4 Mo at 2.87 Å and 4 Sb at 3.44 Å. Sb2 has 3 Mo at 2.83 Å and 4 Sb (1 at 3.00 and 3 at 3.13 Å).", "Formation energy: 0.026 eV per atom, from bcc Mo (space group Im-3m) and rhombohedral Sb (space group R-3m).", "Magnetism: no moments. No lower state came from starting with parallel or opposed spins.", "Band gap (RPBE): none, so it is a metal. The density of states at the Fermi level, averaged over about 0.1 eV, is 0.98 per eV per atom."]}, "run_times": {"this_calculation": ["The learned potential PET-MAD, first guess at the structure, which DFT may not use (20 atoms): 14 s on 4 vCPUs (AMD EPYC).", "RPBE single point, 8 runs (20 atoms): from 6 s (5×5×5 k-mesh, light settings) to 20 s (5×5×5 k-mesh, spin-polarised, light settings) on 4 vCPUs (AMD EPYC), summing to 1.8 min.", "RPBE single point, 4 runs (spin-polarised, light settings): from 9 s to 35 s (both of those: 40 atoms, 54 k-points) on 16 vCPUs, summing to 1.7 min.", "RPBE relaxation (20 atoms, 5×5×5 k-mesh, 5 steps): 17 s on 16 vCPUs (Intel Xeon).", "RPBE single point with band energies (20 atoms, 5×5×5 k-mesh, bands at 29 k-points): 17 s on 4 vCPUs (AMD EPYC).", "Together these used 40 vCPU-minutes."]}}